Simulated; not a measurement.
{"formula": "AgCuPO4", "space_group": "Pbca", "property": "surface energy and band edges", "of": {"face": "(1 0 2)", "termination": "AgCuO, with O at 0.51 Å beneath it as cut"}, "method": {"name": "r²SCAN on a slab", "program": "dft"}, "notes": ["The slab is bare and stoichiometric. A learned potential (PET-OMat) chose its cut and starting positions, from which r²SCAN relaxed it.", "The remaining notes are on the crystal's structure and ground state.", "r²SCAN binds monovalent Cu in oxides too weakly against divalent Cu and the metal, by about 0.1 eV for each Cu atom in our test against measurement. So it makes Cu₂O unstable against CuO and Cu, though the real one is stable.", "r²SCAN can choose the wrong magnetic order, or give one to a crystal that really has none."], "caution": "Some of these results are doubtful; see the notes after them.", "structure": {"cell": {"a": 5.631, "b": 7.568, "c": 15.859}, "sites": [["Ag", "8c", 0.1356, 0.1744, 0.2166], ["Cu", "8c", 0.1139, 0.6815, 0.5234], ["P", "8c", 0.0964, 0.5196, 0.8893], ["O", "8c", 0.0431, 0.6563, 0.1126], ["O", "8c", 0.0518, 0.1639, 0.5639], ["O", "8c", 0.139, 0.5797, 0.7988], ["O", "8c", 0.1658, 0.5035, 0.4377]], "relaxed_in": "r²SCAN", "starting_structure": "a measured one from the Crystallography Open Database", "slab": {"atoms": 168, "thickness_A": 13.8, "surface_cell": {"a": 7.57, "b": 19.45, "gamma": 90.0}}}, "values": {"surface_energy_J_per_m2": null, "ionisation_energy_eV": null, "electron_affinity_eV": null}, "ground_state": {"method": "r²SCAN", "program": "dft", "energy_above_hull_meV_per_atom": 6, "magnetic_order": "antiferromagnetic"}, "notes_on_the_results": {"notes": ["More than 3.5 Å below the face, neighbouring atoms move 0.6 Å against each other as the slab relaxes, so it may no longer be a piece of this crystal. So its figures are unreliable, and none is given as a value.", "The cut breaks 8.2 Cu–O (1.91 to 2.20 Å) and 5.4 Ag–O (2.43 to 2.45 Å) bonds per nm², besides 2.7 Ag–O (2.75 Å) contacts, for the two new faces together.", "The remaining notes are on the crystal's structure and ground state.", "Without a U, the gap in r²SCAN of a compound with moments on an open d shell can be several times too narrow."], "on_the_method": {"known_error": "None applies, since it gives no value."}}, "run_times": {"this_property": ["The learned potential PET-OMat, first guess at the structure, which DFT may not use (56 atoms): 14 s on 4 vCPUs (AMD EPYC).", "The learned potential PET-OMat, screening and relaxations of candidate slabs, 5 runs: from 10 s (at most 96 atoms) to 35 min (at most 200 atoms, 12 faces) on 16 vCPUs, summing to 48 min.", "r²SCAN relaxation in a fixed cell, 8 runs (spin-polarised, cell with vacuum): from 50 s (56 atoms, 9 k-points, 7 steps) to 9.1 min (112 atoms, 12 k-points, 6 steps) on 16 vCPUs, summing to 36 min.", "r²SCAN relaxation in a fixed cell (280 atoms, 6 k-points, spin-polarised, cell with vacuum, 7 steps): 12 min on 32 vCPUs (Intel Xeon).", "r²SCAN single point, 16 runs (spin-polarised): from 19 s (56 atoms, 9 k-points, cell with vacuum) to 6.4 min (168 atoms, 8 k-points, cell with vacuum) on 16 vCPUs, summing to 41 min.", "r²SCAN single point (280 atoms, 8 k-points, spin-polarised, cell with vacuum): 13 min on 32 vCPUs (Intel Xeon).", "r²SCAN single point with band energies (280 atoms, 8 k-points, bands at 10 k-points, spin-polarised, cell with vacuum): 33 min on 32 vCPUs (Intel Xeon).", "r²SCAN single point with band energies, 4 runs (spin-polarised): from 59 s (56 atoms, 18 k-points, bands at 1 k-point) to 11 min (168 atoms, 10 k-points, bands at 18 k-points, cell with vacuum) on 16 vCPUs, summing to 22 min.", "HSE06 single point with band energies (56 atoms, 12 k-points, bands at 3 k-points, spin-polarised): 82 s on 32 vCPUs (AMD EPYC).", "HSE06 single point, out of memory (168 atoms, 3 k-points, spin-polarised, cell with vacuum): 64 s on 16 vCPUs (AMD EPYC).", "HSE06 single point, 3 runs (spin-polarised, cell with vacuum): from 2.9 min (56 atoms, 9 k-points) to 18 min (112 atoms, 6 k-points) on 16 vCPUs, summing to 28 min.", "Together these used 78 vCPU-hours.", "These runs were for 5 cuts of its faces together."]}}